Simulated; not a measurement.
{"formula": "Sr2Ni2AsP", "space_group": "P-6m2", "property": "optical response and colour of a metal", "method": {"name": "r²SCAN", "program": "dft", "known_error": "In our tests on 21 metals, its reflectance near 633 nm missed the measured one by 4 percentage points in the median, but by 19 to 28 in copper, TiN and AuAl₂, and in an earlier test by 38 in VN."}, "notes": ["The spectrum is that of independent particles, without local fields or spin–orbit coupling. The free electrons' damping isn't calculated, but taken as 0.1 eV. The transitions between bands are smeared by 0.1 eV, and their lifetimes, which would smooth peaks and dips, are left out.", "These are the figures of the magnetic order that is given, and can change much with that order. The plasma energy and colour can be far off if the moments are false.", "The lowest plasmon is taken as the first energy at which ε₁ rises through zero with an ε₂ under 2, or under 5 if that zero is sharp. The strongest peak of energy loss can lie far higher. Over 8 eV ε₁ often grazes zero, so the plasmon can be many eV wide, and another zero could have counted. Its energy hasn't been tested against measurement."], "caution": "The crystal's structure or ground state is in some doubt; see the notes after the results.", "structure": {"cell": {"a": 3.982, "c": 9.049}, "sites": [["Sr", "2g", 0, 0, 0.2429], ["Ni", "1c", "1/3", "2/3", 0], ["Ni", "1f", "2/3", "1/3", 0.5], ["As", "1d", "1/3", "2/3", 0.5], ["P", "1e", "2/3", "1/3", 0]], "relaxed_in": "r²SCAN", "starting_structure": "a calculated one from the Open Quantum Materials Database"}, "values": {"unscreened_plasma_energy_of_free_electrons_eV": 4.23, "least_unscreened_plasma_energy_over_polarisations_eV": 0.63, "polarisation_of_plasmon_and_onset": "across c", "lowest_plasmon_eV": 14.12, "interband_onset_eV": null, "reflectance_percent": {"450 nm": 29, "550 nm": 49, "633 nm": 47, "650 nm": 48}, "permittivity_at_633_nm": {"ε1": 0.54, "ε2": 6.2}, "dip_in_reflectance": {"wavelength_nm": 610, "reflectance_percent": 46}, "interband_ε2": {"0.5 eV": 1.8, "0.75 eV": 30, "1 eV": 15, "1.25 eV": 11, "1.5 eV": 8.5, "2 eV": 6.1, "3 eV": 5.1, "5 eV": 4.5}, "colour_CIELAB": {"L*": 74, "a*": -10, "b*": 20, "C*": 22}, "sunlight_absorbed_by_an_opaque_piece_percent": 49, "daylight_through_a_10_nm_film_percent": 48, "width_of_hyperbolic_range_eV": 0.92, "absorption_of_a_small_sphere_in_water_um2_per_um3": {"400 to 700 nm": 32, "700 to 1350 nm": 5.7}, "mean_interband_ε2_from_800_to_2500_nm": 15}, "ground_state": {"method": "r²SCAN", "program": "dft", "energy_above_hull_meV_per_atom": 68, "magnetic_order": "ferromagnetic", "kind_of_order_is_decided_in_this_method": false}, "notes_on_the_results": {"notes": ["A reflectance is a flat surface's at normal incidence, and the colour is that of its mirror reflection in daylight. They and ε are means over polarisations. The film is free-standing, and the sunlight is AM1.5G. The sphere is far smaller than the wavelength, and a value for a range is a mean over photon energy. The dip is the lowest clear local minimum from 390 to 750 nm, and its place is only rough.", "The crystal is so anisotropic that the film is calculated from the whole tensor of ε, and not from its mean. The film's value is the daylight that passes through flat grains which are much wider than the wavelength, averaged over all their orientations, for unpolarised light that falls face on. A single crystal 10 nm thick would pass 44 to 56%, depending on its orientation. A film whose grains are far smaller than its thickness would pass 48%, by Bruggeman's effective medium. We haven't tested either model of the grains against a measured film, and grains of a size between them can give a value outside both.", "The free electrons' plasma energy is 4.23 eV (5.2 across c and 0.6 along c). The plasmon is given for light polarised across c, where the crystal conducts best. That polarisation's ε₁ first rises through zero at 2.78 eV, but with an ε₂ of 2.5 that is too damped to count as a plasmon. With such a loss a zero counts only if its width is under a fifth of its energy, and this one's width is 0.59 eV. The lowest zero that is sharp, or has little loss, is the plasmon at 14.12 eV.", "Up to 8 eV, the mean ε₂ of the transitions between bands has local peaks of 32 at 0.8 eV, 6.5 at 4.0 eV and 6.5 at 6.7 eV. For light polarised across c, the ε₂ of the transitions between bands is already over 1 at 0.3 eV, the lowest energy that is looked at, so no onset is given. A clear window, in which it stays under 1 just above the plasmon, is looked for only where the plasmon lies under 5 eV.", "At 633 nm, by axis, ε is −4.4 + 6.5i across c and 10 + 5.5i along c. Depending on the polarisation, it reflects 54% across c and 31% along c, a contrast of 23 points.", "Between 0.5 and 5 eV, a small sphere of it in water absorbs with its most prominent peak at 2.48 eV, where its cross-section for each volume is 56 μm² per μm³ and ε is −2.7 + 3.1i for the polarisation that absorbs most. The sphere's plasmon needs ε₁ near −3.5 and a small ε₂.", "From 0.92 eV to 1.84 eV the crystal is hyperbolic: ε₁ is negative for one polarisation and positive for another, and in both larger in size than ε₂. The loss matters least at 1.64 eV, where ε is −11 + 7.2i across c and 9.7 + 4.6i along c. Its lower end is set by the negative ε₁, and just beyond it ε is −34 + 36i across c. Its upper end is set by the negative ε₁, and just beyond it ε is −5.7 + 5.9i across c. The next widest such range is from 0.34 to 0.61 eV.", "The remaining notes are on the crystal's structure and ground state.", "The magnetic order is undecided, since the lowest states are too close to rank with confidence. DFT often gives a metal weak moments that the real one lacks, so this one's may not be real."]}, "run_times": {"this_property": ["r²SCAN single point with independent-particle optics (6 atoms, 882 k-points, 95 bands, k·p interpolation between the k-points, spin-polarised): 2.4 min on 4 vCPUs (AMD EPYC)."]}}